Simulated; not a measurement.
{"formula": "Cd2ZnSe3", "space_group": "Imm2", "property": "Seebeck coefficient against doping and temperature", "of": {"carriers": "holes"}, "method": {"name": "Boltzmann equation at a constant relaxation time, on HSE06's bands with spin–orbit coupling, as our own script fitted them to its levels and r²SCAN's", "program": "The DFT code and BoltzTraP2 26.3.1"}, "notes": ["BoltzTraP2 interpolated the bands from 200 k-points that symmetry leaves distinct, and misses further points near the edges by about 1 meV.", "Each mass is that of one parabolic band with as many holes and the same conductivity or Seebeck coefficient.", "The values without an axis are for grains of all orientations side by side.", "While one sign of carrier conducts, the coefficient depends on how the relaxation time changes with energy, and not on its length. The second set of values has scattering in proportion to the density of states, which in doped crystals missed measurements by more, nearly always falling short, and sometimes had the wrong sign.", "Doping only moves the Fermi level in the static crystal's bands, which is crude at 10²¹ per cm³. Phonon drag and polarons are left out, and whether the crystal can be so doped or so heated isn't calculated.", "The remaining notes are on the crystal's structure and ground state.", "The gap in r²SCAN+rVV10 is typically 20 to 30% too narrow, by our tests."], "caution": "Some of these results are doubtful; see the notes after them.", "structure": {"cell": {"a": 4.179, "b": 12.61, "c": 5.976}, "sites": [["Cd", "4d", 0, 0.3367, 0], ["Zn", "2a", 0, 0, 0.0014], ["Se", "2b", 0, 0.5, 0.7237], ["Se", "4d", 0, 0.1586, 0.7676]], "relaxed_in": "r²SCAN+rVV10", "starting_structure": "a calculated one from the Alexandria database"}, "values": {"net_doping_per_cm3": [1e+18, 1e+19, 1e+20, 1e+21], "seebeck_coefficient_microvolt_per_K": {"300 K": [474, 286, 132, 45], "600 K": [597, 401, 217, 88], "900 K": [667, 470, 279, 126]}, "seebeck_coefficient_with_scattering_by_density_of_states_microvolt_per_K": {"300 K": [360, 182, 75, 16], "600 K": [499, 306, 140, 38], "900 K": [574, 377, 194, 62]}, "seebeck_coefficient_by_axis_microvolt_per_K": {"a": {"300 K": [449, 263, 123, 45], "600 K": [583, 388, 210, 88], "900 K": [660, 463, 274, 126]}, "b": {"300 K": [504, 313, 142, 44], "600 K": [612, 414, 225, 86], "900 K": [674, 476, 283, 126]}, "c": {"300 K": [492, 300, 134, 46], "600 K": [602, 405, 219, 89], "900 K": [669, 472, 280, 126]}}, "conductivity_over_relaxation_time_1e18_per_ohm_m_s": {"300 K": [0.042, 0.4, 3.7, 31], "600 K": [0.036, 0.36, 3.5, 30], "900 K": [0.034, 0.34, 3.3, 30]}, "conductivity_over_relaxation_time_by_axis_1e18_per_ohm_m_s": {"a": {"300 K": [0.06, 0.56, 4.4, 34], "600 K": [0.045, 0.44, 4.1, 34], "900 K": [0.039, 0.39, 3.8, 33]}, "b": {"300 K": [0.028, 0.28, 3.1, 27], "600 K": [0.029, 0.3, 3.0, 27], "900 K": [0.029, 0.29, 2.8, 26]}, "c": {"300 K": [0.037, 0.37, 3.6, 30], "600 K": [0.035, 0.35, 3.4, 30], "900 K": [0.033, 0.33, 3.2, 29]}}, "undoped_seebeck_coefficient_microvolt_per_K": {"900 K": -647}, "undoped_seebeck_coefficient_with_scattering_by_density_of_states_microvolt_per_K": {"900 K": -896}, "undoped_seebeck_coefficient_by_axis_microvolt_per_K": {"a": {"900 K": -600}, "b": {"900 K": -692}, "c": {"900 K": -651}}, "undoped_conductivity_over_relaxation_time_1e18_per_ohm_m_s": {"900 K": 0.00021}, "undoped_conductivity_over_relaxation_time_by_axis_1e18_per_ohm_m_s": {"a": {"900 K": 0.00022}, "b": {"900 K": 0.00021}, "c": {"900 K": 0.00021}}, "undoped_carriers_of_each_sign_per_cm3": {"900 K": 930000000000000.0}, "fermi_level_below_the_valence_band_top_eV": {"300 K": [-0.07, 0.0, 0.08, 0.3], "600 K": [-0.21, -0.09, 0.05, 0.28], "900 K": [-0.38, -0.2, -0.01, 0.26]}, "conductivity_mass_in_electron_masses": {"300 K": [0.68, 0.7, 0.76, 0.92], "600 K": [0.78, 0.78, 0.81, 0.93], "900 K": [0.84, 0.84, 0.86, 0.95]}, "seebeck_mass_in_electron_masses": {"300 K": [0.86, 0.91, 1.1, 1.5], "600 K": [1.1, 1.1, 1.2, 1.5], "900 K": [1.3, 1.3, 1.3, 1.6]}, "highest_power_factor_over_relaxation_time_1e10_W_per_m_K2_s": {"300 K": 6.5, "600 K": 23, "900 K": 47}, "doping_at_that_power_factor_per_cm3": {"300 K": 1e+20, "600 K": 1e+21, "900 K": 1e+21}, "seebeck_coefficient_at_that_power_factor_microvolt_per_K": {"300 K": 111, "600 K": 88, "900 K": 126}, "with_a_coefficient_of_at_least_100_microvolt_per_K": {"highest_power_factor_over_relaxation_time_1e10_W_per_m_K2_s": {"600 K": 23}, "doping_at_that_power_factor_per_cm3": {"600 K": 7e+20}, "seebeck_coefficient_at_that_power_factor_microvolt_per_K": {"600 K": 101}}, "gap_of_these_bands_eV": 1.6}, "ground_state": {"method": "r²SCAN+rVV10", "program": "dft", "energy_above_hull_meV_per_atom": 8, "magnetic_order": "none"}, "notes_on_the_results": {"notes": ["The bands are r²SCAN's, corrected by a fit to HSE06's own levels at 42 k-points. Near the edges the fit misses a point that is left out of it by about 2 meV, on average.", "The bands have a gap of 1.60 eV, against a gap of 1.13 eV in r²SCAN with spin–orbit coupling.", "Within 0.3 eV of their top, the valence bands have maxima at Γ (one valley) and at Γ (one valley, 0.05 eV lower).", "The undoped values hang on the gap, and the coefficient above all on the assumption that electrons and holes have the same relaxation time. At 900 K they hold only for a perfect crystal, since a real one's defects can outnumber so few carriers. At 900 K the coefficient can be tens of μV/K off, since the sums count no state over 18 kT from the Fermi level. At 300 and 600 K the gap is too wide for the sums to give them.", "The highest power factor is sought among the dopings of 10¹⁷ to 10²¹ per cm³ that give the coefficient the carriers' own sign, and leave the Fermi level within 0.5 eV of the gap. At 600 and 900 K it is still rising at one of those limits. At 600 K its coefficient is under 100 μV/K in size, so the carriers' own conduction of heat would leave a poor thermoelectric."], "on_the_method": {"known_error": "In our only tests with gaps over 1 eV in r²SCAN, on three oxides and TiCoSb, whose gaps reach 2.2 eV, it fell short of all 14 measured coefficients, typically by a third."}}, "run_times": {"this_property": ["r²SCAN single point, 2 runs (6 atoms): 7 s (64 k-points) and 7 s (243 k-points) on 4 vCPUs.", "r²SCAN single point with band energies (6 atoms, 64 k-points, bands at 78 k-points): 6 s on 16 vCPUs (AMD EPYC).", "r²SCAN single point with band energies (6 atoms, 64 k-points, bands at 4 k-points): 8 s on 4 vCPUs (Intel Xeon 6975P-C).", "r²SCAN+SOC single point with band energies, 3 runs (6 atoms, 64 k-points): from 12 s (bands at 52 k-points) to 18 s (bands at 50 k-points) on 16 vCPUs (AMD EPYC), summing to 45 s.", "r²SCAN+SOC single point with band energies, 2 runs (6 atoms, 64 k-points): 22 s (bands at 25 k-points) and 37 s (bands at 11 k-points) on 4 vCPUs.", "Gaussian-process model of a hybrid's correction to the bands, 3 runs: 2 s each on 4 vCPUs (AMD EPYC), summing to 6 s.", "HSE06+SOC single point with band energies, 2 runs (6 atoms, 32 k-points, light settings): 93 s (bands at 13 k-points) and 2.3 min (bands at 18 k-points) on 16 vCPUs (AMD EPYC).", "BoltzTraP2, band interpolation and Boltzmann transport (6 atoms, 10 bands, 200 irreducible k-points): 18 s on 4 vCPUs (AMD EPYC).", "BoltzTraP2, band interpolation and search for valleys (6 atoms, 10 bands, 200 irreducible k-points): 12 s on 4 vCPUs (AMD EPYC).", "Together these used 83 vCPU-minutes."]}}